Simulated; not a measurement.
{"formula": "CuIn4AlSe8", "space_group": "P-42m", "property": "dielectric response", "method": {"name": "r²SCAN perturbation theory for the field, and r²SCAN+rVV10 finite displacements for the vibrations, at 0 K", "program": "dft", "known_error": "In our tests against measurements, in r²SCAN, electronic permittivities over 5, in transition metals' compounds, were typically 16% too high (12 crystals), and static ones under 20 in those compounds were 13% off (10, mostly measured at room temperature)."}, "notes": ["In our tests on crystals that have gaps under 1.5 eV and no Pb or Bi, the electronic permittivity was up to 40% off.", "Our six compounds of Cu had electronic permittivities 15 to 38% too high.", "The indices and the reflectance, at normal incidence, hold well below the gap and above the vibrations, and the polarisability is by Clausius and Mossotti's relation. A single permittivity is a mean over directions, and the single index and the reflectance follow from the mean electronic permittivity. The principal indices are listed lowest first, and the birefringence is their spread.", "Tensors have x along a and y in the plane of a and b, and a Born tensor is that of the atom at its site's listed position, with a row for each direction of the field. An element's sites are numbered in the structure's order.", "The listed frequencies are harmonic, at Γ and transverse, with each degenerate set given once. Stability away from Γ wasn't calculated.", "The static permittivity is for a cell that keeps its shape, so it leaves out any part from a piezoelectric strain.", "The remaining notes are on the crystal's structure and ground state.", "r²SCAN+rVV10 puts Cu's and Ag's filled d levels too high, so such a compound's gap is typically 0.6 to 1.1 eV too narrow, and can close."], "caution": "Some of these results are doubtful; see the notes after them.", "values": {"static_permittivity": 11.2, "electronic_permittivity": 7.63, "ionic_permittivity": 3.58, "refractive_index": 2.76, "principal_refractive_indices": [2.754, 2.754, 2.779], "birefringence": 0.026, "reflectance_below_the_gap": 0.219, "electronic_polarisability_Å3_per_formula_unit": 61.8, "static_permittivity_tensor": [[11.6, 0, 0], [0, 11.6, 0], [0, 0, 10.3]], "electronic_permittivity_tensor": [[7.58, 0, 0], [0, 7.58, 0], [0, 0, 7.73]], "born_charges_e": [{"site": "Cu", "mean": 0.86, "tensor": [[0.93, 0, 0], [0, 0.93, 0], [0, 0, 0.71]]}, {"site": "In", "mean": 2.87, "tensor": [[3.09, -0.29, 0], [0.47, 2.89, 0], [0, 0, 2.65]]}, {"site": "Al", "mean": 2.51, "tensor": [[2.22, 0, 0], [0, 2.22, 0], [0, 0, 3.09]]}, {"site": "Se1", "mean": -2.13, "tensor": [[-2.04, 0.49, -0.34], [0.49, -2.04, -0.34], [-0.61, -0.61, -2.32]]}, {"site": "Se2", "mean": -1.58, "tensor": [[-1.73, 0.92, 0.17], [0.92, -1.73, 0.17], [-0.03, -0.03, -1.28]]}], "infrared_active_frequencies_cm-1": [41, 52, 67, 73, 79, 89, 122, 142, 165, 165, 174, 189, 212, 213, 222, 319, 365], "permittivity_that_each_adds": [0.38, 0.06, 0.1, 0.52, 0.04, 0.08, 0.04, 0.03, 0.01, 0.43, 0.26, 0.11, 0.18, 0.5, 0.48, 0.19, 0.17], "other_optical_frequencies_cm-1": [51, 65, 71, 130, 160, 173, 191, 195, 221, 232, 239], "highest_polar_longitudinal_frequency_cm-1": 372}, "structure": {"cell": {"a": 5.789, "c": 11.211}, "sites": [["Cu", "1a", 0, 0, 0], ["In", "4m", 0, 0.5, 0.2447], ["Al", "1b", 0.5, 0.5, 0.5], ["Se", "4n", 0.2436, 0.2436, 0.3952], ["Se", "4n", 0.2562, 0.2562, 0.8927]], "relaxed_in": "r²SCAN+rVV10", "starting_structure": "a calculated one, made by putting other elements into a structure from the Materials Project or the Crystallography Open Database and relaxing it with the learned potential PET-OMat"}, "ground_state": {"method": "r²SCAN+rVV10", "program": "dft", "energy_above_hull_meV_per_atom": 8, "magnetic_order": "none"}, "notes_on_the_results": {"notes": ["The least direct gap is only 0.66 eV in r²SCAN+rVV10, whose gaps are usually too narrow, so the electronic permittivity and the figures that grow with it may be too large. In our tests r²SCAN's ε∞ was 7% above measurement in GaAs, but 29% in Cu₂O, whose band edge has d states.", "Of the 3.58 that the ions add to the mean permittivity, 0.52 comes from the vibration at 73 cm⁻¹ (kinetic energy 67% Se and 25% In), 0.50 from that at 213 cm⁻¹ (56% In and 44% Se) and 0.48 from that at 222 cm⁻¹ (64% Se and 36% In). The lowest vibration that adds 0.1 or more is at 41 cm⁻¹ (43% Se, 40% In and 17% Cu), and adds 0.38. The polar vibrations' mean frequency, weighted by what each adds and taken over inverse squares, is 90 cm⁻¹.", "The lowest optical vibration's kinetic energy is 43% Se, 40% In and 17% Cu, and the highest one's 84% Al and 15% Se."]}, "run_times": {"this_property": ["r²SCAN+rVV10 finite-difference Γ-point phonons with their ground state (14 atoms, 100 k-points): 7.1 min on 4 vCPUs (AMD EPYC 9R45).", "r²SCAN DFPT permittivity and Born charges with their ground state (14 atoms, 100 k-points, 405-point k-mesh for the density and further k-points of its own for the field's response): 2.6 min on 16 vCPUs (AMD EPYC).", "Together these used 70 vCPU-minutes."]}}